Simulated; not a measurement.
{"formula": "CaSc2Se4", "space_group": "P2/m", "property": "lattice thermal conductivity", "of": {"temperature_K": 600}, "method": {"name": "the phonons' Boltzmann equation with three-phonon, four-phonon and isotope scattering, and wave-like tunnelling between branches, on forces from r²SCAN+rVV10", "program": "The DFT code, phono3py 4.13 and FourPhonon 1.3, with our own scripts for the force constants", "known_error": "In our test of r²SCAN near 300 K on 44 crystals that are bonded in three dimensions, it lay typically 13% above single crystals' measured values and 50% above polycrystals', and one in ten was off by a factor of 2."}, "notes": ["The crystal is taken as perfectly ordered, and any mixing of its elements on one kind of site, as in a solid solution, would usually lower the conductivity, and greatly if their masses differ widely.", "The conductivity is a mean over directions, for the perfect lattice as it is at 0 K, whether or not that survives to this temperature.", "The force constants were fitted to the forces in 206 randomly displaced supercells, with Born charges found by perturbation theory with r²SCAN.", "The strongest bonds set the cubic forces' share, which says little of a loosely held atom.", "The carriers' medians are weighted by the heat that each mode carries, and that of the free path needn't be the product of the other two. These medians follow whichever modes still carry the heat, so more scattering can raise them.", "The carriers' speed along a direction is only its part that way, and the figures that name no direction are of the mean.", "Branches are counted from the lowest at each wavevector.", "The phonons' mesh has 1,683 wavevectors, and a listed mode's share of the heat is that of all its equivalent wavevectors together. The modes nearest Γ also stand for the longer waves that the mesh misses, so their shares, and those of the lowest frequencies, depend on the mesh.", "Tunnelling between branches is in the conductivity, and is left out of the shares of the heat and of the medians.", "An element's sites are numbered in the order in which the structure lists them.", "Wavevectors q are in the reciprocal axes of the conventional cell."], "caution": "The crystal's structure or ground state is in some doubt; see the notes after the results.", "structure": {"cell": {"a": 6.645, "b": 3.921, "c": 7.064, "beta": 107.6}, "sites": [["Ca", "1a", 0, 0, 0], ["Sc", "1f", 0, 0.5, 0.5], ["Sc", "1g", 0.5, 0, 0.5], ["Se", "2m", 0.242, 0, 0.7231], ["Se", "2n", 0.2637, 0.5, 0.2692]], "relaxed_in": "r²SCAN+rVV10", "starting_structure": "a calculated one, made by putting other elements into a structure from the Materials Project or the Crystallography Open Database and relaxing it with the learned potential PET-OMat"}, "values": {"conductivity_W_per_m_K": 2.9, "conductivity_by_axis_W_per_m_K": {"a": 3.2, "b": 3.8, "c": 2.1}, "principal_conductivities_W_per_m_K": [1.8, 3.2, 3.8], "isotopically_pure_conductivity_W_per_m_K": 3.0, "conductivity_in_100_nm_grains_W_per_m_K": 2.4, "conductivity_by_axis_within_one_100_nm_grain_W_per_m_K": {"a": 2.6, "b": 3.2, "c": 1.6}, "frequency_below_which_heat_is_carried_in_100_nm_grains_cm-1": {"50%": 79, "90%": 167}, "percent_of_heat_by_the_lowest_three_branches_in_100_nm_grains": 61, "lattice_thermal_diffusivity_mm2_per_s": 1.8, "isochoric_heat_capacity_MJ_per_m3_K": 1.63, "heat_carriers": {"median_free_path_nm": 10, "median_speed_km_per_s": 2.2, "median_lifetime_ps": 4.9, "percent_of_heat_capacity_that_carries_half_the_heat": 3.6}, "heat_carriers_along_the_best_direction": {"median_speed_km_per_s": 1.8, "median_lifetime_ps": 4.7, "percent_of_heat_capacity_that_carries_half_the_heat": 2.9}, "heat_carriers_along_the_worst_direction": {"median_speed_km_per_s": 1.4, "median_lifetime_ps": 6.3, "percent_of_heat_capacity_that_carries_half_the_heat": 1.2}, "frequency_below_which_heat_is_carried_cm-1": {"50%": 68, "90%": 155}, "percent_of_heat_by_frequency_cm-1": {"0 to 25": 13, "25 to 50": 22, "50 to 75": 21, "75 to 100": 16, "100 to 125": 10, "125 to 150": 7, "150 to 175": 4, "175 to 200": 2, "200 to 225": 2, "over 225": 4}, "percent_of_heat_by_branch": {"1": 23, "2": 20, "3": 25, "4": 6, "5": 6, "6": 2, "7 to 21": 19}, "modes_that_carry_the_most_heat": [{"branch": 3, "at": "q = (1/11, 0, 0)", "equivalent_wavevectors": 2, "frequency_cm-1": 23, "speed_km_per_s": 4.9, "lifetime_ps": 62, "percent_of_heat": 2.6}, {"branch": 3, "at": "q = (0, 1/17, 0)", "equivalent_wavevectors": 2, "frequency_cm-1": 26, "speed_km_per_s": 5.1, "lifetime_ps": 29, "percent_of_heat": 1.4}, {"branch": 1, "at": "q = (0, 1/17, 1/9)", "equivalent_wavevectors": 4, "frequency_cm-1": 20, "speed_km_per_s": 2.7, "lifetime_ps": 57, "percent_of_heat": 1.4}, {"branch": 2, "at": "q = (1/11, 0, −1/9)", "equivalent_wavevectors": 2, "frequency_cm-1": 16, "speed_km_per_s": 2.5, "lifetime_ps": 110, "percent_of_heat": 1.3}, {"branch": 3, "at": "q = (0, 0, 1/9)", "equivalent_wavevectors": 2, "frequency_cm-1": 23, "speed_km_per_s": 4.2, "lifetime_ps": 35, "percent_of_heat": 1.2}, {"branch": 1, "at": "q = (1/11, 0, −1/9)", "equivalent_wavevectors": 2, "frequency_cm-1": 16, "speed_km_per_s": 2.5, "lifetime_ps": 81, "percent_of_heat": 1.0}, {"branch": 3, "at": "q = (1/11, 1/17, 0)", "equivalent_wavevectors": 4, "frequency_cm-1": 35, "speed_km_per_s": 4.9, "lifetime_ps": 12, "percent_of_heat": 0.9}, {"branch": 3, "at": "q = (1/11, 1/17, −1/9)", "equivalent_wavevectors": 4, "frequency_cm-1": 38, "speed_km_per_s": 4.7, "lifetime_ps": 11, "percent_of_heat": 0.8}], "heat_capacity_weighted_anharmonic_linewidth_percent_of_frequency": 2.9, "cubic_forces_at_classical_thermal_displacements_percent_of_harmonic": 25, "four_phonon_percent_of_heat_carrying_phonons_scattering": 10, "tunnelling_percent_of_conductivity": 9}, "ground_state": {"method": "r²SCAN+rVV10", "program": "dft", "energy_above_hull_meV_per_atom": 13, "magnetic_order": "none"}, "notes_on_the_results": {"notes": ["The direction of the lowest principal value lies 9° from the normal to a and b.", "The conductivity would be 12% higher without four-phonon scattering, and 1% higher in the relaxation-time approximation.", "Our own correction for the longest sound waves, which phono3py's mesh samples poorly, gives 6% of the conductivity.", "The grains' walls are taken to scatter every phonon. The conductivity in grains includes 0.25 W/(m K) of tunnelling, which was calculated again with the walls' scattering added to the modes' widths. The values by axis within one grain include tunnelling.", "Tunnelling isn't calculated again for the mean values without four-phonon scattering and with one isotope of each element, but is held at 0.25 W/(m K).", "By the fitted force constants, the lowest optical mode at Γ is 84 cm⁻¹, with 67% of its kinetic energy on Se (42% on Se1 and 25% on Se2), 18% on Sc and 15% on Ca; and the lowest mode of the waves that double the cell, at q = (1/2, 0, 1/2), is 39 cm⁻¹, with 60% of its kinetic energy on Se (45% on Se2 and 16% on Se1), 21% on Ca and 19% on Sc (19% on Sc2). Under 40 cm⁻¹ the fit can be off by tens of cm⁻¹, and can hide a weak instability. A mode can be low because its atoms are heavy, so these shares needn't show which atom is held most loosely.", "A separate calculation of its harmonic spectrum, by frozen waves, found no imaginary mode at its own wavevectors.", "The remaining notes are on the crystal's structure and ground state.", "Another structure of this formula, one built by analogy with a form of CaSc₂S₄, in space group Pnma, lies 6 meV per atom below the crystal.", "At its size, the gap in r²SCAN+rVV10 is typically 20 to 40% too narrow, by our tests, and can be under half the real one."]}, "run_times": {"this_property": ["Drawing of randomly displaced supercells: 1 s on 4 vCPUs (AMD EPYC).", "r²SCAN+rVV10 single point, 158 runs: from 5 s (28 atoms, 12 k-points) to 26 s (35 atoms, 32 k-points) on 16 vCPUs, summing to 29 min.", "r²SCAN+rVV10 single point, 52 runs: from 18 s (21 atoms, 10 k-points) to 28 s (28 atoms, 2×2×2 k-mesh) on 4 vCPUs (AMD EPYC), summing to 19 min.", "r²SCAN DFPT permittivity and Born charges with their ground state (7 atoms, 140 k-points, further k-points of its own for the field's response): 47 s on 16 vCPUs (Intel Xeon).", "phono3py and FourPhonon, phonon Boltzmann transport with three-phonon scattering and randomly sampled four-phonon processes, after a fit of force constants to given forces (7 atoms, 1,683 three-phonon q-points): 7.4 min on 16 vCPUs (Intel Xeon).", "Together these used 11 vCPU-hours."]}}